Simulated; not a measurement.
{"formula": "GeTe", "space_group": "R3m", "property": "a first look at the mean thermal expansion and, from orthorhombic up, each axis's", "method": {"name": "quasi-harmonic phonons in a learned potential, starting from the crystal as relaxed in r²SCAN+rVV10", "program": "the learned potential PET-MAD", "settings": {"potential": "PET-MAD"}, "in_general": "The potential, not DFT, relaxes the crystal, whose phonons are calculated with it pulled and pushed. Grüneisen's relation gives the expansion, at the volume of 0 K. A potential's phonons can change erratically with strain. Which axis expands most is often wrong. The potential gives the forces and stresses. Our own scripts relax the crystal and take its compliance and force constants by finite differences, phonopy interpolates those, and the scripts sum over the modes."}, "structure": {"cell": {"a": 4.172, "c": 10.81}, "sites": [["Ge", "3a", 0, 0, 0], ["Te", "3a", 0, 0, 0.4677]], "relaxed_in": "r²SCAN+rVV10", "starting_structure": "a calculated one from the Materials Project"}, "values": {"mean_linear_thermal_expansion_at_300_K_by_a_learned_potential_in_10⁻⁶/K": null, "mean_linear_thermal_expansion_from_300_to_1000_K_by_a_learned_potential_in_10⁻⁶/K": null, "mean_Grüneisen_parameter_at_300_K_by_a_learned_potential": null, "thermal_pressure_coefficient_at_300_K_by_a_learned_potential_in_MPa/K": null, "Reuss_bulk_modulus_at_300_K_by_a_learned_potential_in_GPa": null, "heat_capacity_at_constant_pressure_at_300_K_by_a_learned_potential_in_J/(K·mol_of_atoms)": null, "thermal_expansion_along_a_at_300_K_by_a_learned_potential_in_10⁻⁶/K": null, "thermal_expansion_along_b_at_300_K_by_a_learned_potential_in_10⁻⁶/K": null, "thermal_expansion_along_c_at_300_K_by_a_learned_potential_in_10⁻⁶/K": null}, "notes_on_the_results": {"notes": ["Thermal expansion, quasi-harmonic to first order, in the learned potential PET-MAD, which learned r²SCAN: not settled, since the potential, relaxing the crystal in place of DFT, turns it into layers, chains or molecules, and has no dispersion to hold those together."]}, "run_times": {"this_calculation": ["The learned potential PET-MAD, relaxation (2 atoms): 13 s on 4 vCPUs (Intel Xeon)."]}}